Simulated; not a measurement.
{"formula": "TiWCo4", "space_group": "F-43m", "property": "magnetic ground state among collinear orders", "method": {"name": "r²SCAN", "program": "dft", "known_error": "On metals of V to Ni other than oxides and halides in our tests, it told rightly whether a magnet has a net moment or is an antiferromagnet in 82 of 96, made strong magnets' net moments 14% too large on average, and gave moments to 13 of 22 that have no magnetic order. Its competing phases and elements may have used any of our builds. Put on one zero, their energies agreed within 0.13 meV per atom in nine of ten, but about one magnetic run in fifty ended in another state."}, "notes": ["The moments are spins alone, and a site's is that within a sphere whose radius is about 0.4 of its atom's shortest bond.", "The values with spin–orbit coupling rest on a further run, with no atom moved and the spins started along c. All the others leave it out.", "Moments that are too large can reverse the polarisation's sign, as they do in iron.", "r²SCAN puts the magnetic metals Cr, Fe and Co too low in energy beside many of their compounds, so one that has been made can seem unstable, most of all where that element is among its competing phases.", "In our tests r²SCAN made most magnetic metals' net moments too large, a few by over half. A weak moment can be several times too large, and even a large one may not be real."], "caution": "Some of these results are doubtful; see the notes after them.", "structure": {"cell": {"a": 6.661}, "sites": [["Ti", "4a", 0, 0, 0], ["W", "4c", 0.25, 0.25, 0.25], ["Co", "16e", 0.6248, 0.6248, 0.6248]], "relaxed_in": "r²SCAN", "starting_structure": "a calculated one from the Alexandria database"}, "values": {"magnetic_order": "ferromagnetic", "kind_of_order_is_decided_in_this_method": true, "net_moment_μB_per_formula_unit": 6.7, "magnetisation_T": 1.06, "site_moments_μB": {"W": 0.47, "Co": 1.64}, "spin_polarisation_at_fermi_level_percent": -23, "with_spin_orbit": {"sizes_of_spin_moments_μB": {"W": 0.47, "Co": 1.64}, "net_spin_moment_μB_per_formula_unit": 6.71}, "without_it_on_the_same_k_points": {"sizes_of_spin_moments_μB": {"W": 0.48, "Co": 1.65}, "net_spin_moment_μB_per_formula_unit": 6.74}, "list_of_orders": [{"order": "parallel spins", "energy_meV_per_magnetic_atom": 0}, {"order": "spins opposed in 1/4 of the Co–Co pairs at 2.36 Å and half at 4.08 Å", "energy_meV_per_magnetic_atom": 84}, {"order": "spins opposed in 1/3 of the Co–Co pairs at 2.36 Å and 2/3 at 4.08 Å", "energy_meV_per_magnetic_atom": 121}, {"order": "spins opposed in 2/3 of the Co–Co pairs at 2.36 Å and 1/3 at 4.08 Å (1.3 μB on Co)", "energy_meV_per_magnetic_atom": 131}]}, "ground_state": {"method": "r²SCAN", "program": "dft", "energy_above_hull_meV_per_atom": 113}, "notes_on_the_results": {"notes": ["By their coarse meshes of k-points, the list's energies can be several meV off.", "The polarisation is averaged over about 0.1 eV, and is negative since it favours the minority spin.", "This is the lowest state found from nine collinear starts. The list's distances and energies, per Co, are from rougher runs with fewer k-points, on the structure relaxed from parallel spins. With the two compared states relaxed and with the full k-points, the best other state lies 72 meV per Co higher. The list leaves out further states, from +114 up."]}}